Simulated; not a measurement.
{"formula": "NdRh4B4", "space_group": "P4_2/nmc", "property": "shifts of the vibrations at Γ with pressure", "method": {"name": "harmonic modes at Γ, from force constants by perturbation theory in r²SCAN, in cells with 2% less and more volume, with the shape and atoms relaxed", "program": "Our DFT code, with our own scripts for the modes and their slopes", "known_error": "In our only test on a metal, Sb, the slope was nearly twice the measured one, while in 14 insulators without moments, half of 62 measured slopes, all under 10 cm⁻¹ per GPa, were met within 0.4."}, "notes": ["A Grüneisen parameter is −d ln ν/d ln V, and a slope is that times the frequency over the bulk modulus, both at zero pressure and 0 K.", "In our tests, two codes' Grüneisen parameters differed by up to 0.15 for lines above 170 cm⁻¹, and mostly by up to 0.4 for those from 90 to 150, and none under 90 was compared. For a line near 90 cm⁻¹ that pressure softens fast, they were −5.9 and −4.4.", "In our tests on 20 non-magnetic metals in r²SCAN, 1.5 times the k-points along each axis changed the highest line's Grüneisen parameter by 3% or less in 18, and by 10 and 14% in the other two.", "The k-points can move a metal's low modes far: in our tests a denser mesh raised one by half in one metal, and made a large imaginary one real in another.", "Our tests of these vibrations against measurement had no crystal with a partly filled 4f shell in the core.", "The remaining notes are on the crystal's structure and ground state.", "A real form can lie above another if it is made at high pressure or temperature. DFT can also misrank two forms, as r²SCAN puts rutile above anatase, and hcp Co above bcc.", "Nd is calculated as trivalent, with its 4f electrons held in the core, so their moment and levels are left out. Its PAW file is pslibrary's, regenerated with an added f projector that was set by agreement with VASP."], "caution": "Some of these results are doubtful; see the notes after them.", "values": {"highest_mode_slope_cm-1_per_GPa": 6.1, "highest_mode_gruneisen_parameter": 2.03, "least_gruneisen_parameter_of_modes_from_50_cm-1": 0.7, "modes": [{"frequency_cm-1": 82, "symmetry": "Eg", "allowed_in": "Raman", "gruneisen_parameter": 0.7, "slope_cm-1_per_GPa": 0.2, "kinetic_energy_and_motion": "Rh 52%, Nd 43%"}, {"frequency_cm-1": 102, "symmetry": "A2g", "allowed_in": "neither Raman nor infrared", "gruneisen_parameter": 1.2, "slope_cm-1_per_GPa": 0.5, "kinetic_energy_and_motion": "Rh 98%"}, {"frequency_cm-1": 108, "symmetry": "Eu", "allowed_in": "infrared", "gruneisen_parameter": 1.1, "slope_cm-1_per_GPa": 0.5, "kinetic_energy_and_motion": "Rh 94%"}, {"frequency_cm-1": 119, "symmetry": "Eg", "allowed_in": "Raman", "gruneisen_parameter": 1.7, "slope_cm-1_per_GPa": 0.8, "kinetic_energy_and_motion": "Rh 85%"}, {"frequency_cm-1": 122, "symmetry": "B1g", "allowed_in": "Raman", "gruneisen_parameter": 2.1, "slope_cm-1_per_GPa": 1.1, "kinetic_energy_and_motion": "Nd 58%, Rh 42%"}, {"frequency_cm-1": 129, "symmetry": "Eu", "allowed_in": "infrared", "gruneisen_parameter": 2.4, "slope_cm-1_per_GPa": 1.3, "kinetic_energy_and_motion": "Nd 68%, Rh 32%"}, {"frequency_cm-1": 130, "symmetry": "Eg", "allowed_in": "Raman", "gruneisen_parameter": 2.2, "slope_cm-1_per_GPa": 1.2, "kinetic_energy_and_motion": "Rh 64%, Nd 32%"}, {"frequency_cm-1": 130, "symmetry": "B1u", "allowed_in": "neither Raman nor infrared", "gruneisen_parameter": 2.2, "slope_cm-1_per_GPa": 1.2, "kinetic_energy_and_motion": "Rh 100%"}, {"frequency_cm-1": 142, "symmetry": "B2g", "allowed_in": "Raman", "gruneisen_parameter": 1.4, "slope_cm-1_per_GPa": 0.9, "kinetic_energy_and_motion": "Rh 99%"}, {"frequency_cm-1": 143, "symmetry": "A1u", "allowed_in": "neither Raman nor infrared", "gruneisen_parameter": 2.2, "slope_cm-1_per_GPa": 1.3, "kinetic_energy_and_motion": "Rh 100%"}, {"frequency_cm-1": 157, "symmetry": "Eu", "allowed_in": "infrared", "gruneisen_parameter": 1.8, "slope_cm-1_per_GPa": 1.2, "kinetic_energy_and_motion": "Rh 90%"}, {"frequency_cm-1": 158, "symmetry": "A2u", "allowed_in": "infrared", "gruneisen_parameter": 2.0, "slope_cm-1_per_GPa": 1.3, "kinetic_energy_and_motion": "Nd 74%, Rh 25%"}, {"frequency_cm-1": 159, "symmetry": "B1g", "allowed_in": "Raman", "gruneisen_parameter": 2.6, "slope_cm-1_per_GPa": 1.8, "kinetic_energy_and_motion": "Rh 58%, Nd 40%"}, {"frequency_cm-1": 166, "symmetry": "A1g", "allowed_in": "Raman", "gruneisen_parameter": 1.3, "slope_cm-1_per_GPa": 0.9, "kinetic_energy_and_motion": "Rh 95%"}, {"frequency_cm-1": 168, "symmetry": "B2u", "allowed_in": "neither Raman nor infrared", "gruneisen_parameter": 3.2, "slope_cm-1_per_GPa": 2.3, "kinetic_energy_and_motion": "Rh 99%"}, {"frequency_cm-1": 169, "symmetry": "Eg", "allowed_in": "Raman", "gruneisen_parameter": 2.1, "slope_cm-1_per_GPa": 1.5, "kinetic_energy_and_motion": "Rh 87%"}, {"frequency_cm-1": 280, "symmetry": "B1g", "allowed_in": "Raman", "gruneisen_parameter": 1.6, "slope_cm-1_per_GPa": 1.9, "kinetic_energy_and_motion": "Rh 97%"}, {"frequency_cm-1": 284, "symmetry": "A1g", "allowed_in": "Raman", "gruneisen_parameter": 1.74, "slope_cm-1_per_GPa": 2.1, "kinetic_energy_and_motion": "Rh 98%"}, {"frequency_cm-1": 284, "symmetry": "A2u", "allowed_in": "infrared", "gruneisen_parameter": 1.67, "slope_cm-1_per_GPa": 2.0, "kinetic_energy_and_motion": "Rh 96%"}, {"frequency_cm-1": 290, "symmetry": "B2u", "allowed_in": "neither Raman nor infrared", "gruneisen_parameter": 1.64, "slope_cm-1_per_GPa": 2.0, "kinetic_energy_and_motion": "Rh 99%"}, {"frequency_cm-1": 323, "symmetry": "Eg", "allowed_in": "Raman", "gruneisen_parameter": 1.77, "slope_cm-1_per_GPa": 2.4, "kinetic_energy_and_motion": "B 92%; stretches Rh–B"}, {"frequency_cm-1": 326, "symmetry": "Eu", "allowed_in": "infrared", "gruneisen_parameter": 1.67, "slope_cm-1_per_GPa": 2.3, "kinetic_energy_and_motion": "B 95%; turns B₂ groups"}, {"frequency_cm-1": 380, "symmetry": "Eu", "allowed_in": "infrared", "gruneisen_parameter": 2.24, "slope_cm-1_per_GPa": 3.6, "kinetic_energy_and_motion": "B 92%; shifts B₂ groups"}, {"frequency_cm-1": 385, "symmetry": "B1u", "allowed_in": "neither Raman nor infrared", "gruneisen_parameter": 1.74, "slope_cm-1_per_GPa": 2.8, "kinetic_energy_and_motion": "B 100%; turns B₂ groups"}, {"frequency_cm-1": 406, "symmetry": "A2u", "allowed_in": "infrared", "gruneisen_parameter": 2.63, "slope_cm-1_per_GPa": 4.5, "kinetic_energy_and_motion": "B 89%; shifts B₂ groups"}, {"frequency_cm-1": 411, "symmetry": "A1g", "allowed_in": "Raman", "gruneisen_parameter": 2.58, "slope_cm-1_per_GPa": 4.5, "kinetic_energy_and_motion": "B 94%; shifts B₂ groups"}, {"frequency_cm-1": 414, "symmetry": "A1u", "allowed_in": "neither Raman nor infrared", "gruneisen_parameter": 1.65, "slope_cm-1_per_GPa": 2.9, "kinetic_energy_and_motion": "B 100%; turns B₂ groups"}, {"frequency_cm-1": 421, "symmetry": "B2u", "allowed_in": "neither Raman nor infrared", "gruneisen_parameter": 2.46, "slope_cm-1_per_GPa": 4.4, "kinetic_energy_and_motion": "B 99%; shifts B₂ groups"}, {"frequency_cm-1": 434, "symmetry": "A2g", "allowed_in": "neither Raman nor infrared", "gruneisen_parameter": 1.61, "slope_cm-1_per_GPa": 3.0, "kinetic_energy_and_motion": "B 98%; turns B₂ groups"}, {"frequency_cm-1": 440, "symmetry": "Eg", "allowed_in": "Raman", "gruneisen_parameter": 2.36, "slope_cm-1_per_GPa": 4.4, "kinetic_energy_and_motion": "B 97%; shifts B₂ groups"}, {"frequency_cm-1": 446, "symmetry": "B2g", "allowed_in": "Raman", "gruneisen_parameter": 1.53, "slope_cm-1_per_GPa": 2.9, "kinetic_energy_and_motion": "B 99%; turns B₂ groups"}, {"frequency_cm-1": 452, "symmetry": "B1g", "allowed_in": "Raman", "gruneisen_parameter": 2.23, "slope_cm-1_per_GPa": 4.3, "kinetic_energy_and_motion": "B 98%; shifts B₂ groups"}, {"frequency_cm-1": 464, "symmetry": "Eu", "allowed_in": "infrared", "gruneisen_parameter": 2.55, "slope_cm-1_per_GPa": 5.0, "kinetic_energy_and_motion": "B 97%; shifts B₂ groups"}, {"frequency_cm-1": 465, "symmetry": "Eg", "allowed_in": "Raman", "gruneisen_parameter": 1.85, "slope_cm-1_per_GPa": 3.6, "kinetic_energy_and_motion": "B 98%; shifts B₂ groups"}, {"frequency_cm-1": 652, "symmetry": "B1g", "allowed_in": "Raman", "gruneisen_parameter": 2.18, "slope_cm-1_per_GPa": 6.0, "kinetic_energy_and_motion": "B 99%; stretches B–B"}, {"frequency_cm-1": 686, "symmetry": "A1g", "allowed_in": "Raman", "gruneisen_parameter": 2.17, "slope_cm-1_per_GPa": 6.3, "kinetic_energy_and_motion": "B 99%; stretches B–B"}, {"frequency_cm-1": 687, "symmetry": "A2u", "allowed_in": "infrared", "gruneisen_parameter": 2.08, "slope_cm-1_per_GPa": 6.0, "kinetic_energy_and_motion": "B 99%; stretches B–B"}, {"frequency_cm-1": 717, "symmetry": "B2u", "allowed_in": "neither Raman nor infrared", "gruneisen_parameter": 2.03, "slope_cm-1_per_GPa": 6.1, "kinetic_energy_and_motion": "B 99%; stretches B–B"}], "bulk_modulus_GPa": 236, "percent_change_of_axes_for_1_percent_of_volume": {"a": 0.32, "c": 0.36}}, "structure": {"origin_choice": 2, "cell": {"a": 5.343, "c": 7.502}, "sites": [["Nd", "2a", 0.75, 0.25, 0.75], ["Rh", "8g", 0.25, 0.5019, 0.6071], ["B", "8g", 0.25, 0.0806, 0.9029]], "relaxed_in": "r²SCAN", "starting_structure": "a calculated one from the Materials Project"}, "ground_state": {"method": "r²SCAN", "program": "our DFT code", "energy_above_hull_meV_per_atom": 49, "magnetic_order_without_4f_moments": "none"}, "notes_on_the_results": {"notes": ["If it's really a metal, free electrons largely hide the infrared lines.", "A separate calculation of its harmonic spectrum, by frozen waves, found no imaginary mode at its own wavevectors.", "The remaining notes are on the crystal's structure and ground state.", "Another structure of this formula, one built by analogy with a form of NdIr₄B₄, in space group P4_2/n, lies 49 meV per atom below the crystal."]}, "run_times": {"this_property": ["Our DFT code, r²SCAN relaxation in a fixed cell, 5 runs (18 atoms, 400 k-points): from 10 s (2 steps) to 13 s (4 steps) on 16 vCPUs (AMD EPYC), summing to 60 s.", "Our DFT code, r²SCAN DFPT Γ-point phonons with their ground state, 3 runs (18 atoms, 400 k-points): 12 to 15 min each on 16 vCPUs (AMD EPYC), summing to 38 min.", "Together these used 10 vCPU-hours."]}}